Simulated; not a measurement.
{"formula": "Cu2MnSiS4", "space_group": "Pmn2_1", "property": "electronic permittivity and Born charges", "method": {"name": "HSE06 perturbation theory, with the ions held, on the structure from r²SCAN, in its magnetic order and averaged over that order's domains", "program": "dft", "known_error": "In our tests of HSE06 on 15 magnetic insulators, beside four in which it gave no value or didn't finish, the electronic permittivity was typically 6% from the measured one, and no crystal's mean error was much over 10%, except in two compounds of Eu, whose values were 20 and 51% too high."}, "notes": ["The structure's stability wasn't tested in HSE06.", "The remaining notes are on the crystal's structure and ground state.", "r²SCAN can choose the wrong magnetic order, or give one to a crystal that really has none."], "caution": "Some of these results are doubtful; see the notes after them.", "values": {"electronic_permittivity": null, "refractive_index": null, "principal_refractive_indices": null, "birefringence": null, "reflectance_below_the_gap": null, "electronic_polarisability_Å3_per_formula_unit": null, "electronic_permittivity_tensor": null, "born_charges_e": null}, "structure": {"cell": {"a": 7.49, "b": 6.38, "c": 6.16}, "sites": [["Cu", "4b", 0.2485, 0.1764, 0], ["Mn", "2a", 0, 0.3441, 0.4913], ["Si", "2a", 0, 0.6762, 0.9909], ["S", "2a", 0, 0.3569, 0.8838], ["S", "2a", 0, 0.6904, 0.3388], ["S", "4b", 0.2312, 0.8364, 0.8696]], "relaxed_in": "r²SCAN", "starting_structure": "a calculated one from the Materials Project"}, "ground_state": {"method": "r²SCAN", "program": "dft", "energy_above_hull_meV_per_atom": 0, "magnetic_order": "antiferromagnetic"}, "notes_on_the_results": {"notes": ["The numbers that follow are only as calculated, and are too unsure to count as results. The response to a field didn't converge with the k-points of our usual mesh, and a run on a finer one gave no result.", "Electronic permittivity ε∞, with the ions held: 5.63 along a, 5.78 along b and 5.95 along c, with a mean of 5.79. Well below the gap and above the vibrations, the mean gives a refractive index of 2.406, and the birefringence is 0.066.", "Born charges in e, as means over directions: Cu +0.68, Mn +2.09 (principal values +1.86, +2.19 and +2.20), Si +2.90, S1 −1.63 (principal values −2.35, −1.53 and −1.00), S2 −1.58 (principal values −2.41, −1.34 and −0.99), S3 −1.57 (principal values −2.28, −1.38 and −1.06).", "The remaining notes are on the crystal's structure and ground state.", "Without a U, the gap in r²SCAN of a compound with moments on an open d shell can be several times too narrow."]}, "run_times": {"this_property": ["HSE06 single point (32 atoms, 8 k-points, spin-polarised): 72 s on 16 vCPUs (AMD EPYC).", "HSE06 DFPT permittivity and Born charges with their ground state (32 atoms, 8 k-points, spin-polarised): 47 min on 32 vCPUs (AMD EPYC).", "PBEsol+U single point (32 atoms, 16 k-points, spin-polarised): 30 s on 4 vCPUs (AMD EPYC).", "PBEsol+U single point (32 atoms, 72 k-points, spin-polarised): 60 s on 16 vCPUs (Intel Xeon).", "PBEsol+U single point with band energies, 2 runs (32 atoms, 72 k-points, spin-polarised): 32 s (bands at 5 k-points) and 2.1 min (bands at 75 k-points) on 16 vCPUs (AMD EPYC).", "PBEsol+U DFPT permittivity and Born charges with their ground state (32 atoms, 8 k-points, spin-polarised): 3.7 min on 16 vCPUs (AMD EPYC).", "PBEsol+U DFPT permittivity and Born charges with their ground state (32 atoms, 32 k-points, 256-point k-mesh for the field's response in a reduced basis, spin-polarised): 12 min on 32 vCPUs (AMD EPYC).", "HSE06 DFPT permittivity and Born charges with their ground state, unfinished (32 atoms, 45 k-points, spin-polarised): 15 h on 32 vCPUs (AMD EPYC).", "Together these used 506 vCPU-hours."]}}